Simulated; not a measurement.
{"formula": "Ba3AgTl2", "space_group": "Cmmm", "property": "plasma frequency and Fermi velocity", "method": {"name": "r²SCAN", "program": "The DFT code and BoltzTraP2 26.3.1", "known_error": "In our tests on 28 metals, its plasma frequencies missed the measured ones by 13% in the median and were mostly too high, most of all in the magnets Fe and FeSn, at 1.7 and 2.6 times the measured."}, "notes": ["BoltzTraP2 interpolated the bands from 161 irreducible k-points. The sums over the Fermi surface are at 300 K, without spin–orbit coupling. The plasma frequency is Drude's, unscreened. All electrons are taken to have one mean free path λ, which isn't calculated. Correlations that make electrons heavier are left out."], "structure": {"cell": {"a": 5.893, "b": 17.859, "c": 4.203}, "sites": [["Ba", "2a", 0, 0, 0], ["Ba", "4i", 0, 0.3427, 0], ["Ag", "2c", 0.5, 0, 0.5], ["Tl", "4j", 0, 0.1786, 0.5]], "relaxed_in": "r²SCAN", "starting_structure": "a calculated one from the Alexandria database"}, "values": {"plasma_frequency_eV": 3.6, "rms_fermi_velocity_1e5_m_per_s": 6.06, "resistivity_times_mean_free_path_1e-16_ohm_m2": 23.9, "lowest_plasma_frequency_eV": 2.79, "highest_plasma_frequency_eV": 4.14, "resistivity_times_mean_free_path_along_best_axis_1e-16_ohm_m2": 17.3, "resistivity_times_mean_free_path_along_worst_axis_1e-16_ohm_m2": 42.4}, "ground_state": {"method": "r²SCAN", "program": "dft", "energy_above_hull_meV_per_atom": 13, "magnetic_order": "none"}, "notes_on_the_results": {"notes": ["The plasma frequency is 4.14 eV along c, 3.74 along a and 2.79 along b, with a root mean square of 3.60. On their own k-mesh, these sums have 0.50 states per eV and atom at the Fermi level.", "The resistivity times λ is 17.3 × 10⁻¹⁶ Ω m² along c, 22.5 along a and 42.4 along b, with a harmonic mean of 23.9."]}, "run_times": {"this_property": ["r²SCAN single point with band energies (6 atoms, 240 k-points, bands at 68 k-points): 9 s on 4 vCPUs (AMD EPYC).", "r²SCAN single point with band energies, 2 runs (6 atoms, 240 k-points): 5 s (bands at 161 k-points) and 9 s (bands at 320 k-points) on 16 vCPUs.", "BoltzTraP2, band interpolation and Boltzmann transport, 2 runs (6 atoms, 6 bands): 5 s (68 irreducible k-points) and 7 s (161 irreducible k-points) on 4 vCPUs (AMD EPYC).", "Together these used 5.1 vCPU-minutes."]}}